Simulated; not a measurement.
{"formula": "MgPSeS2", "space_group": "C2/m", "property": "point defect", "of": {"defect": "N on S's site"}, "method": {"name": "DD-RSH-CAM supercell at one k-point, with the atoms held where r²SCAN+rVV10 left them after a search in PBEsol, and corrected for its size", "program": "VASP 6.6.1, with our DFT code for the band gap and the permittivities, and pydefect 0.10.1 for the correction", "known_error": "Four deep acceptors' levels were 0.4 to 1.2 eV deeper than measured."}, "notes": ["Charges from +1 to −1 were calculated, in a supercell of 50 atoms whose images lie 10.6 Å apart. There, at one mean-value k-point, away from Γ, VASP relaxed ten defect structures with PBEsol, and then, with r²SCAN+rVV10, the best at each charge that the defect held. A relaxation stops, often at its first step in the second functional, once it is predicted to gain under 4 meV more in the first or 8 meV in the second, and that gain is counted. One that runs out of steps may have up to 50 meV left. The size correction (after Kumagai and Oba) uses a static permittivity of 4.5 to 9.5 by axis.", "Only the nearest neighbours are listed, so longer bonds may be left out.", "The remaining notes are on the crystal's structure and ground state.", "The gap in r²SCAN+rVV10 is typically 20 to 30% too narrow, by our tests."], "caution": "Some of these results are doubtful; see the notes after them.", "structure": {"cell": {"a": 6.222, "b": 10.607, "c": 6.987, "beta": 106.26}, "sites": [["Mg", "4g", 0, 0.1696, 0], ["P", "4i", 0.4397, 0, 0.836], ["Se", "4i", 0.2545, 0, 0.2606], ["S", "8j", 0.2409, 0.3385, 0.239]], "relaxed_in": "r²SCAN+rVV10", "starting_structure": "a calculated one from the Open Quantum Materials Database"}, "values": {"host_band_gap_eV": 4.09, "stable_charges": [1, -1], "further_charges_may_be_stable": true, "transition_levels": [{"charges": "+1/-1", "above_valence_band_eV": 1.27, "below_conduction_band_eV": 2.81}]}, "ground_state": {"method": "r²SCAN+rVV10", "program": "our DFT code", "energy_above_hull_meV_per_atom": 5, "magnetic_order": "none"}, "notes_on_the_results": {"notes": ["VASP then ran DD-RSH-CAM on three of the defect's structures and on the perfect cell, with the atoms held. Those are the states that were stable in r²SCAN or might become so, and the hybrid hasn't tested any other charge. The valence-band top is the perfect cell's highest level, moved by r²SCAN's step from its k-point to the true top, and the gap of 4.1 eV is DD-RSH-CAM's by our DFT code. DD-RSH-CAM's share of exact exchange falls from 100% at short range to 20% at long range, which is the inverse of the crystal's electronic permittivity, and is half way between at 0.4 Å.", "As the Fermi level rises through the gap, the defect's charge goes from +1 to −1. (+1/−1) lies 1.27 eV above the valence-band top and 2.81 eV below the conduction-band bottom. It takes more than one electron at once, but there the charge 0 lies 0.09 eV higher, so near that a negative U isn't shown.", "Counting from the valence-band top, the study from r²SCAN+rVV10's energies, in HSE06's gap of 3.4 eV, has (+1/−1) at 0.75 eV. That puts (+1/−1) 2.70 eV below HSE06's conduction-band bottom.", "At a charge of −1, it has 1 P at 1.57 Å, where S had 1 P at 2.03 Å, and lies 0.6 Å off the site. At a charge of +1, it has 2 P at 1.66 Å, where S had 1 P at 2.03 Å, and lies 1.5 Å off the site, and one S atom has moved 0.8 Å towards the defect's site.", "At a charge of +1, DD-RSH-CAM leaves a force of 1.0 eV/Å, net of any in the perfect cell, on an atom, so that state might gain up to some tenths of an eV by relaxing."]}, "run_times": {"this_property": ["Our DFT code, r²SCAN DFPT permittivity and Born charges with their ground state (10 atoms, 84 k-points, further k-points of its own for the field's response): 22 s on 16 vCPUs (AMD EPYC).", "Our DFT code, RPA@r²SCAN dielectric matrix at one q-point with its ground state (10 atoms, 3 k-points, 923 empty bands, 150 eV screening cutoff): 15 s on 16 vCPUs (Intel Xeon).", "Our DFT code, DD-RSH-CAM single point (10 atoms, 45 k-points): 50 s on 16 vCPUs (Intel Xeon).", "Our DFT code, DD-RSH-CAM's screened stand-in single point with band energies (10 atoms, 45 k-points, bands at 3 k-points): 1.7 min on 16 vCPUs (Intel Xeon).", "Our DFT code, r²SCAN single point, 2 runs (10 atoms): 9 s (45 k-points) and 19 s (180 k-points) on 4 vCPUs (AMD EPYC).", "Our DFT code, r²SCAN single point with band energies (10 atoms, 45 k-points, bands at 99 k-points): 7 s on 16 vCPUs (AMD EPYC).", "Our DFT code, r²SCAN single point with band energies, 2 runs (10 atoms, 45 k-points): 10 s (bands at 11 k-points) and 13 s (bands at 33 k-points) on 4 vCPUs (AMD EPYC).", "Our DFT code, HSE06 single point with band energies (10 atoms, 45 k-points, bands at 3 k-points): 38 s on 16 vCPUs (AMD EPYC).", "Our DFT code, r²SCAN single point with band energies (10 atoms, 100 k-points, bands at 4 k-points): 13 s on 4 vCPUs (Intel Xeon).", "Our DFT code, r²SCAN DFPT Γ-point phonons, permittivity and Born charges with their ground state (10 atoms, 84 k-points, further k-points of its own for the field's response): 57 s on 16 vCPUs (Intel Xeon).", "pydefect, finite-size charge corrections, 11 runs: 2 to 3 s each on 4 vCPUs (AMD EPYC), summing to 27 s.", "Its runs, timed or not, include those on the perfect crystal, and the semilocal search for the defect's structures."]}}